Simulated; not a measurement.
{"step": "CCH2CH2C* → CCH2CHC* + H*", "face": "Ir(211)", "about": "Part of a network of reactions for the thermal atomic layer deposition of Ir on itself. The slab was cut from the crystal at rev-vdW-DF2's lattice (a = 3.859 Å), and is 8.5 Å thick, with its lowest 50% of atoms held. It has (111) terraces three atoms wide, between (100) steps. In rev-vdW-DF2's tests of this slab with Cl, CO and an adatom, a finer k-mesh than the energies' moved an energy of adsorption by up to 0.008 eV (0.4%), a wider cell (where the site was the same) by 0.009 eV (0.5%), and more held layers by 0.02 eV (1.2%), where the percentages are of those energies' mean size.", "method": "Plane-wave PAW DFT in our DFT code. rev-vdW-DF2 made the structures and vibrations, from starts that learned potentials proposed, and r²SCAN+rVV10, optB88-vdW and RPBE are single points on those structures. optB88-vdW is close kin to rev-vdW-DF2, so their agreement shows little, and RPBE has no dispersion, so it binds large fragments too weakly. A star marks what is adsorbed. Each fragment is alone in its cell on a clean face, where a film that grows is crowded and rough. Energies are electronic, with no zero-point energy unless they say so. The slab is Ir72, with its lowest 36 atoms held, in a cell of 1.09 nm² by 25 Å, with a dipole correction. Its k-mesh is 2×2 shifted for structures and 3×3 shifted for energies, which are extrapolated from a Gaussian smearing of 0.2 eV. Each energy had a search for lower electronic states. rev-vdW-DF2's also tested for a magnet, and the other methods have spin only where it found one. Wavenumbers are with the slab held still, so by the reduced mass the stretch of a bond to one of its atoms is too low, by up to about half where that atom is much the lighter. Reactants and products are each at their lowest found, and apart, from runs that aren't among those timed here. Atoms count as bonded within 1.22 times the sum of their covalent radii plus 0.1 Å, and hollows of different stacking aren't told apart.", "search": "The learned potential PET-MAD began 18 scans and 40 guesses with the bonds half made, and refined the lowest, which it also tried at 24 other places. Another learned potential climbed from 32 copies of the lowest tops. DFT tried 4 of the lowest paths, and a lower one may exist. Moves between sites and conformers are taken to be faster than the step. One calculator jumped between all these structures, which is the likely cause of any warning on its trajectory's energy.", "known_errors": ["Against 15 barriers of small molecules on Ru, Rh, Ir and NiAl, derived from measurements (three are those of functionals that match molecular beams, one of them RPBE), the mean absolute error was 0.41 eV (46% of the mean size) in rev-vdW-DF2, 0.50 (55%) in r²SCAN+rVV10, 0.35 (39%) in optB88-vdW and 0.16 (18%) in RPBE. On average rev-vdW-DF2 put the 7 from the gas 0.56 eV (77%) too low, the 5 splittings on the surface 0.29 eV (31%) too low and the 3 recombinations 0.28 eV (22%) too high. In rev-vdW-DF2, 29 differences between them of over 0.2 eV (0.87 on average) were 58% off, and 86% had the right sign. So rev-vdW-DF2 missed our pass mark (0.2 eV and 25%, with differences under 50% off and 85% right in sign). RPBE met it. Trends between faces are barely tested. No measured case had a halogen, a precursor or a large ligand, or was on Mo or a silicide.", "A random 162 steps were searched again on PET-MAD alone, about three times as hard and from another seed. In rev-vdW-DF2 its top was over 0.1 eV lower (about 14% of a typical barrier) in 24, and that much higher in 11. Only 10 of the lower ones were converged saddles that lead to the products, and those were at most 0.5 eV lower.", "As a test of the program alone, VASP made r²SCAN+rVV10 single points on the same structures for 1099 steps of smaller fragments without spin. Its barriers differed from our DFT code's by a mean 0.004 eV (0.6% of their mean size), and by at most 0.03."], "outcome": "The top is a saddle that was converged on DFT's forces, with a negative curvature along its mode. DFT relaxations from its two sides gave the structures before and after it. Those could stop at 0.05 eV/Å, so either may be a shelf and no true minimum.", "top_above_the_reactants_eV": {"rev-vdW-DF2": 0.94, "r²SCAN+rVV10": 0.89, "optB88-vdW": 1.06, "RPBE": 1.08, "range": "0.19 eV, 19% of their mean size (0.17 eV without RPBE)"}, "reaction_energy_eV": {"rev-vdW-DF2": -0.06, "r²SCAN+rVV10": -0.15, "optB88-vdW": 0.01, "RPBE": -0.04, "range": "0.16 eV, of values near zero (0.16 eV without RPBE)", "signs": "too near zero to tell"}, "rates": {"about": "By transition-state theory, at kT/h over the highest in free energy of the top and the two sides, with no tunnelling, diffusion or count of equivalent paths. Where two fragments meet, a constant is per site, and is to be multiplied by both coverages. The adsorbate's atoms vibrate harmonically on a rigid slab, with imaginary modes and those under 50 cm⁻¹ raised to that, which understates the entropy of what is loosely bound.", "°C": [200, 300, 400], "forward": {"rev-vdW-DF2_zero_point_change_to_the_top_eV": -0.14, "rev-vdW-DF2_prefactor_over_the_top_at_300_°C_per_s": "8.4e+12", "log10_rate_constant_per_s": {"rev-vdW-DF2": [4.4, 6.0, 7.0], "r²SCAN+rVV10": [4.9, 6.4, 7.4], "optB88-vdW": [3.1, 4.9, 6.1], "RPBE": [2.9, 4.7, 6.0], "range": [2.0, 1.7, 1.4], "range_without_RPBE": [1.8, 1.5, 1.3]}}, "backward": {"rev-vdW-DF2_zero_point_change_to_the_top_eV": 0.01, "rev-vdW-DF2_prefactor_over_the_top_at_300_°C_per_s": "6.5e+12", "log10_rate_constant_per_s": {"rev-vdW-DF2": [2.1, 4.0, 5.3], "r²SCAN+rVV10": [1.6, 3.6, 5.0], "optB88-vdW": [1.4, 3.4, 4.9], "RPBE": [0.8, 2.9, 4.4], "range": [1.3, 1.1, 0.9], "range_without_RPBE": [0.7, 0.6, 0.4]}}}, "in_rev-vdW-DF2": {"apart": {"CCH2CH2C*": "C to 3 Ir; C to 2 Ir", "CCH2CHC*": "C to 2 Ir; C to 1 Ir; C to 3 Ir", "H*": "H to 2 Ir"}, "along_the_path": {"before": {"eV_against_the_top_on_the_structures_mesh": -0.59, "parting_C2–H4_Å": 1.1, "bonded": "C to 3 Ir (×2)"}, "top": {"eV_against_the_top_on_the_structures_mesh": 0.0, "parting_C2–H4_Å": 1.42, "bonded": "C to 3 Ir (×2); C to 1 Ir; H to 1 Ir"}, "after": {"eV_against_the_top_on_the_structures_mesh": -0.89, "parting_C2–H4_Å": 2.64, "bonded": "C to 3 Ir (×2); C to 1 Ir; H to 2 Ir"}}, "at_the_top": {"bonds_to_the_slab_Å": {"C1–Ir(s)": [1.94, 2.05, 2.25], "C2–Ir(s)": [2.34], "H4–Ir(s)": [1.7], "C8–Ir(s)": [1.98, 2.01, 2.06]}, "own_bonds_Å": {"C1–C2": 1.46, "C2–H3": 1.1, "C2–C5": 1.52, "C5–H6": 1.1, "C5–H7": 1.1, "C5–C8": 1.5}, "bader_charge_e": -0.51, "bader_charges_e": {"C1": -0.36, "C2": -0.02, "H3": 0.08, "H4": -0.01, "C5": 0.07, "H6": 0.05, "H7": 0.05, "C8": -0.36}, "work_function_eV": {"clean": 5.53, "with_it": 4.82}, "d_band_centre_of_the_bonded_atoms_when_clean_eV": -2.13, "largest_move_of_a_slab_atom_Å": 0.31, "wavenumbers_cm-1": "641i 185 236 326 338 395 467 480 571 621 759 892 931 1085 1091 1132 1169 1213 1293 1390 1836 2922 2961 2988", "structure_Å": "C1 0.00 0.00 0.55; C2 -0.57 0.77 1.65; H3 -0.49 0.26 2.62; H4 -1.99 0.69 1.69; C5 -0.32 2.27 1.68; H6 -1.18 2.80 2.11; H7 0.56 2.48 2.31; C8 -0.06 2.75 0.28; Ir(s) 1.28 0.09 -1.04; Ir(s) -0.16 -1.86 0.03; Ir(s) -2.20 0.07 0.12; Ir(s) -0.82 1.81 -1.39; Ir(s) -0.48 4.45 -0.64; Ir(s) 1.74 2.68 -0.63"}}, "run_times": ["a search for a fragment's poses with the learned potential PET-MAD (80 atoms): 503 s on 16 vCPUs (AMD EPYC).", "a search for a step's saddles with the learned potential PET-MAD (80 atoms): 612 s on 16 vCPUs (Intel Xeon).", "rev-vdW-DF2 search for a saddle and its ends in our DFT code, with the learned potential PET-MAD choosing the steps, 2 runs (80 atoms): 760 to 770 s each on 16 vCPUs (AMD EPYC, Intel Xeon).", "rev-vdW-DF2 relaxation of a slab in our DFT code (72 atoms): 37 s on 16 vCPUs (AMD EPYC).", "rev-vdW-DF2 single point on a slab in our DFT code, with a search for lower electronic states, 3 runs (72 to 80 atoms): 23 to 314 s each on 16 vCPUs (AMD EPYC).", "r²SCAN+rVV10 single point on a slab in our DFT code, with a search for lower electronic states, 2 runs (72 to 80 atoms): 120 to 154 s each on 16 vCPUs (AMD EPYC).", "optB88-vdW single point on a slab in our DFT code, with a search for lower electronic states, 2 runs (72 to 80 atoms): 48 to 99 s each on 16 vCPUs (AMD EPYC, Intel Xeon).", "RPBE single point on a slab in our DFT code, with a search for lower electronic states, 2 runs (72 to 80 atoms): 37 to 68 s each on 16 vCPUs (AMD EPYC, Intel Xeon).", "searches for saddles and their ends with a learned potential, and not DFT (80 atoms): 28 s on one shared H100.", "rev-vdW-DF2 force constants of an adsorbate by finite differences in our DFT code, 2 runs (80 atoms): 403 to 1,000 s each on 16 vCPUs (AMD EPYC, Intel Xeon)."]}